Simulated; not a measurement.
{"formula": "YCr2S4", "space_group": "Imma", "property": "relaxed structure and formation energy", "method": {"name": "r²SCAN", "program": "dft", "known_error": "On compounds other than oxides and halides in our tests, it missed measured formation enthalpies by 0.06 eV per atom and volumes by 1.6% on average. Its competing phases and elements may have used any of our builds. Put on one zero, their energies agreed within 0.13 meV per atom in nine of ten, but about one magnetic run in fifty ended in another state."}, "notes": ["A learned potential took the relaxation's first steps, and DFT finished it. No distortion of lower symmetry was looked for, except any that an order of spins or orbitals brings, so the crystal may be unstable against one.", "The hull is built from a list of measured and predicted phases of these elements, in the same method. Most of those were relaxed by a learned potential and then loosely by DFT, which in a few left the potential's cell as it was.", "In our tests the cohesive energies of 22 transition metals missed by 0.4 eV per atom on average, and a compound carries its elements' errors in proportion.", "A label such as Cr1 counts that element's sites, in the structure's order.", "The relaxed crystal is itself among the listed phases, one from the Materials Project.", "Its gap is called direct or indirect in the zone of the magnetic cell, which is twice as large as the crystal's primitive cell and folds its bands.", "r²SCAN can choose the wrong magnetic order, or give one to a crystal that really has none."], "caution": "Some of these results are doubtful; see the notes after them.", "values": {"formation_energy_eV_per_atom": -1.444, "energy_above_hull_meV_per_atom": 54, "cohesive_energy_eV_per_atom": 4.72, "band_gap_eV": 0.32, "gap_is_direct": false, "least_direct_gap_eV": 0.53, "density_g_per_cm3": 3.73, "volume_Å3_per_atom": 20.4, "magnetic_order": "antiferromagnetic", "kind_of_order_is_decided_in_this_method": true, "net_moment_μB_per_formula_unit": 0.0, "dimensions_of_bonding": 3, "is_polar": false, "nearest_neighbours_Å": {"Cr–S": 2.41, "Y–S": 2.68}, "neighbours": {"Y": "6 S (2 at 2.68 and 4 at 2.70 Å) [YS₆ octahedron, angles 84 to 96°]", "Cr1": "6 S (2 at 2.41 and 4 at 2.62 Å) [CrS₆ octahedron, angles 83 to 97°]", "Cr2": "6 S (2 at 2.45 and 4 at 2.46 Å) [CrS₆ octahedron, angles 84 to 96°]", "S1": "3 Cr (1 at 2.41 and 2 at 2.46 Å) and 1 Y at 2.68 Å", "S2": "3 Cr (1 at 2.45 and 2 at 2.62 Å) and 2 Y at 2.70 Å"}, "shortest_distances_of_other_pairs_Å": {"Y–Cr": 3.64, "Cr–Cr": 3.64, "Y–Y": 3.89}, "lowest_mixture_of_other_formulas": [{"formula": "Cr5S6", "space_group": "P-31c", "share_of_atoms": 0.393, "formation_energy_eV_per_atom": -0.976, "structure_is_from": "the Materials Project"}, {"formula": "Y2S3", "space_group": "Ia-3", "share_of_atoms": 0.357, "formation_energy_eV_per_atom": -2.408, "structure_is_by_analogy": true}, {"formula": "Cr3S4", "space_group": "C2/m", "share_of_atoms": 0.25, "formation_energy_eV_per_atom": -1.019, "structure_is_from": "the Materials Project"}], "energy_above_that_mixture_meV_per_atom": 54}, "structure": {"cell": {"a": 7.277, "b": 7.771, "c": 10.101}, "sites": [["Y", "4a", 0, 0, 0], ["Cr", "4b", 0, 0, 0.5], ["Cr", "4c", 0.25, 0.25, 0.25], ["S", "8h", 0, 0.0375, 0.2633], ["S", "8i", 0.2416, 0.25, 0.4929]], "relaxed_in": "r²SCAN", "before_relaxation": {"source": "a calculated one from the Materials Project", "space_group": "Imma", "cell": {"a": 7.163, "b": 7.664, "c": 10.138}, "sites": [["Y", "4a", 0, 0, 0], ["Cr", "4b", 0, 0, 0.5], ["Cr", "4c", 0.25, 0.25, 0.25], ["S", "8h", 0, 0.0338, 0.264], ["S", "8i", 0.2317, 0.25, 0.4926]]}}, "notes_on_the_results": {"notes": ["Through its 6 S, Y shares edges with 2 Y and 6 Cr, and corners with 6 Cr. Through its 6 S, Cr1 shares edges with 2 Y and 6 Cr, and corners with 6 Y. Through its 6 S, Cr2 shares edges with 4 Y and 6 Cr.", "The formation energy is relative to hcp Y (ferromagnetic in r²SCAN, unlike the real metal; the moments lower that metal by about 40 meV per Y atom), antiferromagnetic bcc Cr and orthorhombic S₈.", "The Y₂S₃ in the mixture lies 9 meV per atom below a measured form, which is in space group P2_1/m (COD 4030479).", "Learned potentials relaxed some other structures of this formula and put them higher, and DFT didn't calculate them. The nearest is in space group I4_1/amd, and is estimated to lie about 115 meV per atom higher.", "In its magnetic order, a distortion shifts atoms by up to 0.04 Å, which is averaged out in the structure that is given. Before that averaging, Cr1 has 6 S at 2.40 to 2.66 Å.", "Without a U, the gap in r²SCAN of a compound with moments on an open d shell can be several times too narrow."]}, "run_times": {"relaxation_and_ground_state": ["The learned potential PET-OMat, first guess at the structure, which DFT may not use (14 atoms): 7 s on 4 vCPUs (AMD EPYC).", "r²SCAN single point (14 atoms, 45 k-points, spin-polarised): 16 s on 4 vCPUs (AMD EPYC).", "r²SCAN single point, 16 runs (spin-polarised): from 7 s (14 atoms, 192 k-points, light settings) to 41 s (28 atoms, 192 k-points) on 16 vCPUs (AMD EPYC), summing to 5.4 min.", "r²SCAN relaxation, 2 runs (spin-polarised): 22 s (14 atoms, 144 k-points, 7 steps) and 27 s (28 atoms, 36 k-points, 6 steps) on 16 vCPUs (AMD EPYC).", "r²SCAN single point with band energies, 3 runs (28 atoms, 192 k-points, spin-polarised): from 62 s (bands at 25 k-points) to 97 s (bands at 72 k-points) on 16 vCPUs (AMD EPYC), summing to 3.7 min.", "Together these used 2.7 vCPU-hours."]}}